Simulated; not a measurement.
{"formula": "Rb2CO3", "space_group": "P2_1/c", "property": "relaxed structure and ground state", "method": {"name": "r²SCAN+D3", "program": "dft", "in_general": "The crystal is relaxed with density functional theory in a plane-wave PAW code, using r²SCAN+D3, with spin. That is r²SCAN, a meta-GGA functional, with the D3(BJ) correction for dispersion forces. DFT starts from a learned potential's guess (PET-MAD or PET-OMat) where that lies near the starting structure, and from the starting structure too where the guess goes far. A few collinear magnetic orders are tried wherever a moment survives, and the relaxation keeps the starting symmetry unless such an order lowers it. All this is at 0 K, for perfectly ordered crystals, without zero-point energy, spin–orbit coupling or a Hubbard U. D3 adds an attraction between pairs of atoms, whose strength goes by their elements and their numbers of neighbours. It is used with Becke–Johnson damping and without its three-body term. D4 has one, but its pair terms differ too, since they depend on charges and have other fitted numbers. In the binding between layers, chains or molecules, that difference outweighed the triples in about half of 38 crystals that we compared. For some elements the pairs' strength can change abruptly with the number of neighbours, which put steps of up to 75 meV per atom in the energies of their measured crystals as we scaled the cells. Such steps turned up with Cr, Mn, Fe, Co, Ni, Ge, Mo, Tc, Ru, Pd, In, Sn, W, Re, Tl and Pb, though seldom with some of them."}, "structure": {"cell": {"a": 5.847, "b": 10.079, "c": 7.191, "beta": 99.21}, "sites": [["Rb", "4e", 0.2348, 0.2306, 0.471], ["Rb", "4e", 0.2596, 0.5821, 0.2987], ["C", "4e", 0.2542, 0.5822, 0.745], ["O", "4e", 0.0966, 0.6326, 0.8304], ["O", "4e", 0.236, 0.0387, 0.1843], ["O", "4e", 0.4308, 0.6524, 0.7171]], "relaxed_in": "r²SCAN+D3", "starting_structure": "a measured one from the Crystallography Open Database", "before_relaxation": {"space_group": "P2_1/c", "cell": {"a": 5.875, "b": 10.129, "c": 7.307, "beta": 97.29}, "sites": [["Rb", "4e", 0.2386, 0.2344, 0.4765], ["Rb", "4e", 0.2568, 0.5824, 0.2965], ["C", "4e", 0.2623, 0.5824, 0.7557], ["O", "4e", 0.1015, 0.6343, 0.8344], ["O", "4e", 0.2449, 0.0373, 0.1994], ["O", "4e", 0.4406, 0.6501, 0.7333]]}}, "values": {"volume_Å3_per_atom": 17.43, "density_g_per_cm3": 3.67, "formation_energy_eV_per_atom": -1.923, "band_gap_eV": 4.35, "least_direct_gap_eV": 4.35, "magnetic_order": "none"}, "measured": ["Measured at an unlisted temperature: a = 5.875 Å, b = 10.129 Å, c = 7.307 Å and β = 97.29° (Chemistry - A European Journal 11, 1119, 2005; COD 1536449). The relaxed volume is 3.0% smaller. In the measured cell, the relaxed fractional coordinates put every atom within 0.13 Å of its measured place."], "notes_on_the_results": {"notes": ["Relaxed Rb₂CO₃: space group P2_1/c, 24 atoms in the primitive cell, 17.43 Å³ per atom, 3.67 g/cm³", "Neighbours: Rb1 has 6 O at 2.77 to 3.00 Å [RbO₆ octahedron, angles 82 to 108°]. Rb2 has 9 O at 2.95 to 3.39 Å. C has 3 O at 1.29 Å. O1 has 1 C at 1.29 Å and 5 Rb at 2.77 to 3.39 Å. O2 has 1 C at 1.29 Å and 5 Rb at 2.78 to 3.05 Å. O3 has 1 C at 1.29 Å and 5 Rb at 2.81 to 3.10 Å. The shortest Rb–C distance is 3.21 Å and Rb–Rb 3.54 Å.", "DFT ends in this structure both from the starting structure and from a learned potential's guess.", "Formation energy: −1.923 eV per atom, from bcc Rb (space group Im-3m), graphite (space group P6_3/mmc) and O₂ molecules.", "Magnetism: no moments survive from a start with parallel spins.", "Band gap (r²SCAN+D3): 4.35 eV, direct, at Γ. The valence bands are as high at the zone-boundary point k = (0, 0, 0.5), to within 0.01 eV. Here k is in the reciprocal axes of the conventional cell."]}, "run_times": {"this_calculation": ["r²SCAN+D3 single point, 2 runs (24 atoms): 7 s (24 k-points, spin-polarised) and 11 s (108 k-points) on 16 vCPUs (Intel Xeon).", "r²SCAN+D3 single point (24 atoms, 24 k-points, spin-polarised): 42 s on 4 vCPUs (Intel Xeon).", "r²SCAN+D3 relaxation, 2 runs (24 atoms): 6 s (24 k-points, 7 steps) and 6 s (20 k-points, 5 steps) on 16 vCPUs (AMD EPYC).", "r²SCAN+D3 single point with band energies, 2 runs (24 atoms, 24 k-points): 7 s (bands at 21 k-points) and 27 s (bands at 81 k-points) on 16 vCPUs (Intel Xeon).", "s-dftd3, D3 dispersion energies at several volumes (24 atoms): 1 s on 4 vCPUs (Intel Xeon).", "Together these used 20 vCPU-minutes."]}}